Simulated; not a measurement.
{"formula": "Sc2HfAs3", "space_group": "I4/mmm", "property": "plasma frequency and Fermi velocity", "method": {"name": "r²SCAN", "program": "The DFT code and BoltzTraP2 26.3.1", "known_error": "In our tests on 28 metals, its plasma frequencies missed the measured ones by 13% in the median and were mostly too high, most of all in the magnets Fe and FeSn, at 1.7 and 2.6 times the measured."}, "notes": ["BoltzTraP2 interpolated the bands from 387 irreducible k-points. The sums over the Fermi surface are at 300 K, without spin–orbit coupling. The plasma frequency is Drude's, unscreened. All electrons are taken to have one mean free path λ, which isn't calculated. Correlations that make electrons heavier are left out."], "structure": {"cell": {"a": 3.848, "c": 16.307}, "sites": [["Sc", "4e", 0, 0, 0.3321], ["Hf", "2a", 0, 0, 0], ["As", "2b", 0, 0, 0.5], ["As", "4e", 0, 0, 0.1654]], "relaxed_in": "r²SCAN", "starting_structure": "a calculated one from the Alexandria database"}, "values": {"plasma_frequency_eV": 4.41, "rms_fermi_velocity_1e5_m_per_s": 7.72, "resistivity_times_mean_free_path_1e-16_ohm_m2": 19.8, "lowest_plasma_frequency_eV": 4.37, "highest_plasma_frequency_eV": 4.43, "resistivity_times_mean_free_path_along_best_axis_1e-16_ohm_m2": 19.6, "resistivity_times_mean_free_path_along_worst_axis_1e-16_ohm_m2": 20.2}, "ground_state": {"method": "r²SCAN", "program": "dft", "energy_above_hull_meV_per_atom": 9, "magnetic_order": "none"}, "notes_on_the_results": {"notes": ["The plasma frequency is 4.43 eV in the ab plane and 4.37 along c, with a root mean square of 4.41. On their own k-mesh, these sums have 0.25 states per eV and atom at the Fermi level.", "The resistivity times λ is 19.6 × 10⁻¹⁶ Ω m² in the ab plane and 20.2 along c, with a harmonic mean of 19.8."]}, "run_times": {"this_property": ["r²SCAN single point with band energies, 2 runs (6 atoms, 400 k-points): 15 s (bands at 65 k-points) and 20 s (bands at 161 k-points) on 4 vCPUs (AMD EPYC).", "r²SCAN single point with band energies, 3 runs (6 atoms, 400 k-points): from 9 s (bands at 387 k-points) to 11 s (bands at 320 k-points) on 16 vCPUs (AMD EPYC), summing to 30 s.", "BoltzTraP2, band interpolation and Boltzmann transport, 3 runs (6 atoms, 6 bands): from 8 s (65 irreducible k-points) to 10 s (387 irreducible k-points) on 4 vCPUs (AMD EPYC), summing to 26 s.", "Together these used 12 vCPU-minutes."]}}